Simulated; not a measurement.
{"formula": "ErCo12B6", "space_group": "R-3m", "property": "magnetic ground state among collinear orders", "method": {"name": "r²SCAN", "program": "our DFT code", "known_error": "On metals of V to Ni other than oxides and halides in our tests, it told rightly whether a magnet has a net moment or is an antiferromagnet in 82 of 96, made strong magnets' net moments 14% too large on average, and gave moments to 13 of 22 that have no magnetic order. Its competing phases and elements may have used one too. Put on one zero, their energies agreed within 0.13 meV per atom in nine of ten, but about one magnetic run in fifty ended in another state."}, "notes": ["The moments are spins alone, and a site's is that within a sphere whose radius is about 0.4 of its atom's shortest bond.", "A label such as Co1 counts that element's sites, in the structure's order.", "Moments that are too large can reverse the polarisation's sign, as they do in iron.", "Er is calculated as trivalent, with its 4f electrons held in the core, so their moment and levels are left out. Its PAW file is pslibrary's, regenerated with an added f projector that was set by agreement with VASP.", "r²SCAN puts the magnetic metals Cr, Fe and Co too low in energy beside many of their compounds, so one that has been made can seem unstable, most of all where that element is among its competing phases.", "In our tests r²SCAN made most magnetic metals' net moments too large, a few by over half. A weak moment can be several times too large, and even a large one may not be real."], "caution": "Some of these results are doubtful; see the notes after them.", "structure": {"cell": {"a": 9.327, "c": 7.341}, "sites": [["Er", "3a", 0, 0, 0], ["Co", "18g", 0.3677, 0, 0.5], ["Co", "18h", 0.0904, 0.9096, 0.3661], ["B", "18h", 0.1497, 0.8503, 0.6189]], "relaxed_in": "r²SCAN", "starting_structure": "a calculated one from the Materials Project"}, "values": {"magnetic_order_without_4f_moments": "ferromagnetic", "kind_of_order_is_decided_in_this_method": true, "net_moment_without_4f_moments_μB_per_formula_unit": 9.57, "magnetisation_without_4f_moments_T": 0.6, "site_moments_without_4f_moments_μB": {"Er": -0.09, "Co1": 0.46, "Co2": 1.35, "B": -0.06}, "spin_polarisation_at_fermi_level_percent_without_4f_moments": -31, "list_of_orders": [{"order": "parallel spins", "energy_meV_per_magnetic_atom": 0}, {"order": "spins opposed in 1/6 of the Co1–Co2 pairs at 2.45 Å, none of the Co2–Co2 pairs at 2.45 Å and 1/6 at 2.51 Å", "energy_meV_per_magnetic_atom": 7.3}, {"order": "spins opposed in none of the Co2–Co2 pairs at 2.45 Å and all at 2.51 Å (1.4 μB on only half of the Co)", "energy_meV_per_magnetic_atom": 55}]}, "ground_state": {"method": "r²SCAN", "program": "our DFT code", "energy_above_hull_meV_per_atom": 29}, "notes_on_the_results": {"notes": ["By their coarse meshes of k-points, the list's energies can be several meV off.", "The polarisation is averaged over about 0.1 eV, and is negative since it favours the minority spin.", "This is the lowest state found from 11 collinear starts. The list's distances and energies, per magnetic atom, are from rougher runs with fewer k-points, on the structure relaxed from parallel spins. With the two compared states relaxed and with the full k-points, the best other state lies 4.1 meV per magnetic atom higher. The best other state turns over less often than the simplest orders do, as with two layers up and two down, or unevenly, as with one spin in four. Against parallel spins, the lowest of the simplest lies at +42 meV per magnetic atom with the full k-points. The list leaves out further states, from +77 up. The atoms that count as magnetic here are half of the Co."]}}